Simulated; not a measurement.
{"formula": "HfPdGa", "space_group": "P6_3/mmc", "property": "orbital make-up of the electronic states", "method": {"name": "r²SCAN, with Löwdin's projections of the states", "program": "our DFT code", "known_error": "In our tests on 61 crystals, our DFT code and VASP agreed within 0.05 eV on a centre and 1 point on a share nine times in ten, but another choice of orbitals often changes a share by 10 to 60% of itself, and typically moves a centre by 0.1 eV, or by 0.3 for an early metal's d and 0.7 for a metal's p."}, "notes": ["Our DFT code projects the states on free atoms' orbitals, made orthogonal by Löwdin's method, and our own script averages over energy, so counts and shares are approximate.", "The values leave out spin–orbit coupling."], "caution": "The crystal's structure or ground state is in some doubt; see the notes after the results.", "values": {"filled_shells": null, "shares_at_the_fermi_level_percent": null}, "structure": {"cell": {"a": 4.447, "c": 5.883}, "sites": [["Hf", "2a", 0, 0, 0], ["Pd", "2c", "1/3", "2/3", 0.25], ["Ga", "2d", "1/3", "2/3", 0.75]], "relaxed_in": "r²SCAN", "starting_structure": "a calculated one from the Alexandria database"}, "ground_state": {"method": "r²SCAN", "program": "our DFT code", "energy_above_hull_meV_per_atom": 54, "magnetic_order": "antiferromagnetic", "kind_of_order_is_decided_in_this_method": false}, "notes_on_the_results": {"notes": ["A run for this analysis departs from the ground state's: a moment differs by 0.15 μB. So one of the two isn't converged, or they are in different states. For that reason its figures, which follow, don't count as the crystal's values. Filled states per atom, of the shells that this analysis covers, with their centre, and in brackets their mean energies around the 10% and the 90% mark: Hf 5d, 3.0 electrons at −2.53 eV (−6.35 to −0.29); Pd 4d, 9.1 electrons at −3.85 eV (−5.14 to −2.28); Ga 4s, 1.1 electrons at −7.04 eV (−8.79 to −2.11); Ga 4p, 2.4 electrons at −3.06 eV (−5.99 to −0.59). Energies are from the Fermi level, and states are counted down to −12 eV, or −17 for Hf 5d, Ga 4s and Ga 4p. A shell may have gaps between its marks, and a little weight in a distant band can pull either one far out.", "A run for this analysis departs from the ground state's: a moment differs by 0.15 μB. So one of the two isn't converged, or they are in different states. For that reason its figures, which follow, don't count as the crystal's values. States at the Fermi level, per eV and per atom of each element: Hf 5d 0.695, Pd 4d 0.193, Ga 4s 0.026 and Ga 4p 0.260. So the states there are 56% Hf 5d, 16% Pd 4d, 2% Ga 4s, 21% Ga 4p and 5% in other orbitals. All the states, of both spins, per eV and atom: 0.413 at the Fermi level. Below it they average 0.618 over 0.3 eV and 0.558 over 1.5 eV, and above it 0.508 and 0.455. Within 1.5 eV of the Fermi level, and averaged over about 0.1 eV, that density is highest (0.74) at +0.70 eV. It is lowest (0.26) at +1.05 eV.", "The remaining notes are on the crystal's structure and ground state.", "The crystal lies 54 meV per atom above another structure of this formula, one built by analogy with a form of HfPdGe, in space group P2_1/m.", "Another structure of this formula, a measured one (COD 8102958) in space group P-62c, lies 49 meV per atom below the crystal.", "The magnetic order is undecided, since the lowest states are too close to rank with confidence. Only some starts reach its moments, and DFT often gives such a metal moments that the real one lacks, so this one's may not be real."]}, "run_times": {"this_property": ["Our DFT code, r²SCAN single point with density of states, 4 runs (12 atoms, 17×17×17 k-mesh for the density of states, spin-polarised): from 9.9 min (9×9×9 k-mesh) to 19 min (14×14×14 k-mesh) on 16 vCPUs (Intel Xeon), summing to 55 min."]}}